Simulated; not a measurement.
{"formula": "MgMn5S8", "space_group": "I-4m2", "property": "magnetocrystalline anisotropy and orbital moments", "method": {"name": "r²SCAN with spin–orbit coupling, in the projected form, by second variation, summed by tetrahedra, without the spins' canting", "program": "dft", "known_error": "On 20 ferromagnetic metals in our tests, given their measured structures and orders, it had the measured easy direction for 16 and the anisotropy constant within a factor of two for 10, but another order can reverse its sign. r²SCAN has no unique form for spins that can tilt. On 60 random magnets with small cells, in the DFT code but with smearing, older PAW data and coarser k-meshes, the spin–orbit part in its multicollinear form, which we trust less, differed from the projected form's by a median of 21%, and had the other sign for 6."}, "notes": ["These values belong to the calculated collinear order, which may well not be the real one, and another order would have others.", "The remaining notes are on the crystal's structure and ground state.", "Without a U, r²SCAN can turn an insulating sulfide or selenide with moments into a metal, as r²SCAN did GaV₄S₈ in our tests, though most such metals had no gap in HSE06 either.", "r²SCAN can give a metal moments that are too large, or that the real one lacks, and can choose the wrong order.", "r²SCAN's large moments on Mn made several metals' volumes over 5% too large in our tests."], "caution": "The crystal's structure or ground state is in some doubt; see the notes after the results.", "structure": {"cell": {"a": 7.434, "c": 9.643}, "sites": [["Mg", "2a", 0, 0, 0], ["Mn", "2c", 0, 0.5, 0.25], ["Mn", "8i", 0.2504, 0, 0.3751], ["S", "8i", 0.2273, 0, 0.6197], ["S", "8i", 0.2763, 0, 0.1323]], "relaxed_in": "r²SCAN", "starting_structure": "a calculated one from the Alexandria database"}, "values": {"anisotropy_constant_MJ_per_m3": -0.74, "anisotropy_energy_meV_per_magnetic_atom": -0.25, "easy_plane_at_right_angles_to": "c", "direction_is_clear_of_the_k_point_error": true, "field_that_turns_it_out_of_the_plane_T": 9.0, "spin_magnetisation_T": 0.21, "orbital_moments_μB": {"spins along c": {"Mn1": 0.005, "Mn2": 0.007}, "spins along b": {"Mn1": 0.004, "Mn2": 0.0}}}, "ground_state": {"method": "r²SCAN", "program": "dft", "energy_above_hull_meV_per_atom": 48, "magnetic_order": "ferrimagnetic", "kind_of_order_is_decided_in_this_method": false}, "notes_on_the_results": {"notes": ["In the calculated order, spins are opposed in all of the Mn2–Mn2 pairs at 3.57 Å and in none at 3.72 Å. An element's sites are numbered as they come in the structure. The real crystal's pattern can be another.", "Spin–orbit coupling is added to the collinear state by second variation. In r²SCAN the spin moments within atomic spheres are Mn1 4.06; Mn2 3.68 and −3.63; S1 ±0.03; S2 ±0.05 μB.", "The spins lie in the plane at right angles to c. Along c they cost 0.246 meV per magnetic atom more, so K = −0.74 MJ/m³, to within about 0.01 from the k-points and how they are summed.", "In meV per magnetic atom, the energy along b less that along c is made of −0.201 from spin–orbit coupling in second variation with smearing, −0.005 from removing the smearing and −0.040 from the dipolar fields between the atoms (without a sample's shape). Half the change in each element's spin–orbit energy is Mg +0.000, Mn −0.249, S +0.046. That splits what two elements cause together equally between them, and would add up to the first part if second order were exact.", "Orbital moments are means over a site's atoms, projected on orthogonalised (Löwdin) atomic orbitals, in second variation, and positive where parallel to the atom's spin.", "It counts as an easy plane, so no magnetic hardness is given.", "The dipolar part is summed over the spin density of the run without spin–orbit coupling. It leaves out each atom's field on itself, taking an atom to be all the points that lie nearest to it. With touching spheres as the atoms, it would be −0.042 meV per magnetic atom, in place of −0.040.", "In its projected form, r²SCAN sees the spin density only along the direction that is being tested, so a tilt of the spins away from that direction has no exchange field. Symmetry lets the spins cant when they lie along some of these directions. The projected form leaves out the energy of that canting, which can exceed the whole anisotropy, and reverse its sign.", "The finest k-mesh has 1,536 points. The directions' energies are summed on it by tetrahedra, which have no smearing but converge more slowly with the k-mesh. The density, the spin and orbital moments and the elements' shares have a Gaussian smearing of 0.1 eV. The PAW data and the cutoff, of 528 eV, are the defaults of the DFT code.", "The anisotropy is for 0 K, and includes the dipolar energy. We haven't tested the orbital moments against measurements. The anisotropy belongs to the distorted crystal, and can be quite different in space group F-43m, with which the relaxation began.", "The remaining notes are on the crystal's structure and ground state.", "The crystal's relaxation began in space group F-43m with 14 atoms in the primitive cell, and didn't keep that symmetry.", "The magnetic order is undecided, since the lowest states are too close to rank with confidence.", "Against the structure on which the magnetic orders were first compared, the lowest one's relaxation strains the crystal by up to 6.3% and shifts atoms by up to 0.06 Å."]}, "run_times": {"this_property": ["r²SCAN single point (14 atoms, 192 k-points, spin-polarised): 25 s on 8 vCPUs (Intel Xeon).", "NumPy and SciPy, dipolar sum over the spin density: 5 s on 8 vCPUs (Intel Xeon).", "r²SCAN single point with force-theorem magnetic anisotropy, continued from the converged state, 2 runs (14 atoms, 192 k-points, spin-polarised): 64 s and 3.7 min (1,536-point k-mesh for the non-self-consistent bands) on 8 vCPUs (Intel Xeon).", "Together these used 42 vCPU-minutes."]}}